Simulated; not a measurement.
{"formula": "Sr2MgBiP", "space_group": "Cmc2_1", "property": "band gap under pressure", "method": {"name": "r²SCAN+rVV10, from cells of slightly less and more volume with the shape and atoms relaxed, at 0 K", "program": "dft", "known_error": "In our tests of r²SCAN on nine mostly stiff crystals without moments, the gap's dE/d ln V was on average 1.0 eV from the measured one and its dE/dP 7 meV per GPa, though a soft crystal's error per GPa can be many times that."}, "notes": ["The slopes leave out spin–orbit coupling, which can change them.", "The remaining notes are on the crystal's structure and ground state.", "Without spin–orbit coupling, the gap in r²SCAN+rVV10 of a compound of Pb, Bi or Po can be far wider than the real one, as it is in PbTe and Bi₂Te₃.", "With spin–orbit coupling a gap in r²SCAN+rVV10 is usually too narrow, so it needn't be nearer the real one than the gap without."], "structure": {"cell": {"a": 4.61, "b": 17.966, "c": 7.291}, "sites": [["Sr", "4a", 0, 0.0229, 0], ["Sr", "4a", 0, 0.1892, 0.281], ["Mg", "4a", 0, 0.4083, 0.1446], ["Bi", "4a", 0, 0.1749, 0.7556], ["P", "4a", 0, 0.4453, 0.7905]], "relaxed_in": "r²SCAN+rVV10", "starting_structure": "a calculated one from the Open Quantum Materials Database"}, "values": {"gap_slope_with_pressure_meV_per_GPa": -48.4, "gap_slope_with_log_volume_eV": 1.88, "least_direct_gap_slope_with_log_volume_eV": 1.37, "hydrostatic_bulk_modulus_GPa": 38.8}, "ground_state": {"method": "r²SCAN+rVV10", "program": "dft", "energy_above_hull_meV_per_atom": 68, "band_gap_eV": 1.11, "band_gap_with_spin_orbit_eV": 0.77, "magnetic_order": "none"}, "notes_on_the_results": {"notes": ["With 2% less and more volume (steps of 0.02 in ln V), and the shape and atoms relaxed, the pressure changes by +0.81 and −0.74 GPa, which is a bulk modulus of 38.8 GPa. Each 1% of volume changes a by 0.23%, b by 0.32% and c by 0.45%.", "The r²SCAN+rVV10 gap changes by −38 meV when squeezed and by +37 meV when stretched, so dE/d ln V is 1.88 eV and dE/dP is −48.4 meV per GPa.", "The least direct gap changes by −28 meV when squeezed and by +27 meV when stretched, so its dE/d ln V is 1.37 eV and its dE/dP is −35.2 meV per GPa."]}, "run_times": {"this_property": ["r²SCAN+rVV10 relaxation in a fixed cell, 8 runs (10 atoms, 160 k-points): from 12 s (1 step) to 27 s (5 steps) on 16 vCPUs (AMD EPYC), summing to 2.5 min.", "r²SCAN+rVV10 single point with band energies, 3 runs (10 atoms, 36 k-points, bands at 31 k-points): 17 to 20 s each on 4 vCPUs (AMD EPYC), summing to 56 s.", "Together these used 43 vCPU-minutes."]}}